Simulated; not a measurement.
{"formula": "Ca2ScRuO6", "space_group": "P2_1/c", "property": "magnetic ordering temperature, exchange couplings and magnons", "method": {"name": "r²SCAN linear response, with a classical Monte Carlo", "program": "The DFT code and UppASD 6.0.2", "known_error": "On insulators it came within a fifth of the measured ordering temperature for 10 of 16 in our first test, but within a quarter for only 3 of 11 in a second, where it gave 0.5 to 5 times the measured one."}, "notes": ["These values belong to the calculated collinear order, which may well not be the real one, and another order would have others.", "The spins are turned slightly, with all the electrons free to relax, and the energy is mapped on E = −Σ J e·e over pairs of unit vectors, so a positive J favours parallel spins.", "The response is on a k-mesh of 72 points, with 212 empty bands and a smearing of 0.05 eV.", "The model leaves out anisotropy, which can hold a collinear order against a small gain.", "The Curie–Weiss temperature is much rougher than an ordering temperature, and can have the wrong sign where couplings compete.", "A coupling's neighbours are the number of such pairs that an atom of its first site has, on average.", "With the same couplings, quantum spins S would have mean-field and Curie–Weiss temperatures (S + 1)/S times as large as these classical ones.", "An element's sites are numbered as they come in the structure.", "The remaining notes are on the crystal's structure and ground state.", "r²SCAN can choose the wrong magnetic order, or give one to a crystal that really has none."], "caution": "Some of these results are doubtful; see the notes after them.", "structure": {"cell": {"a": 5.436, "b": 5.6, "c": 9.466, "beta": 124.83}, "sites": [["Ca", "4e", 0.2629, 0.0534, 0.7497], ["Sc", "2a", 0, 0, 0], ["Ru", "2d", 0.5, 0, 0.5], ["O", "4e", 0.1656, 0.0298, 0.2589], ["O", "4e", 0.2586, 0.6962, 0.0476], ["O", "4e", 0.358, 0.2127, 0.0504]], "relaxed_in": "r²SCAN", "starting_structure": "a calculated one from the Alexandria database"}, "values": {"neel_temperature_K": null, "mean_field_temperature_K": null, "curie_weiss_temperature_K": -217, "model_keeps_the_order": false, "magnon_bandwidth_meV": null, "mean_spins_with_what_they_induce_μB": {"Ru": 2.9}, "chief_couplings": [{"pair": "Ru–Ru", "distance_Å": 5.44, "neighbours": 2, "spins": "parallel", "J_meV": -4.42}, {"pair": "Ru–Ru", "distance_Å": 5.51, "neighbours": 4, "spins": "opposed", "J_meV": -4.95}, {"pair": "Ru–Ru", "distance_Å": 5.51, "neighbours": 4, "spins": "opposed", "J_meV": -3.63}, {"pair": "Ru–Ru", "distance_Å": 5.6, "neighbours": 2, "spins": "parallel", "J_meV": -6.89}]}, "ground_state": {"method": "r²SCAN", "program": "dft", "energy_above_hull_meV_per_atom": 0, "magnetic_order": "antiferromagnetic"}, "notes_on_the_results": {"notes": ["In this calculation it is an insulator. The moments on O1 (0.10 μB), O2 (0.12 μB) and O3 (0.11 μB) count as induced, and not as spins.", "All of one atom's couplings add up to: Ru +13.0 meV. In such a sum each counts as positive where it favours this order. The model fades them out between 7 and 14 Å, and each sum is of the faded ones, though the chief couplings are given whole. In the model, parallel spins lie 35 meV per spin above this order, with the structure held.", "Cooled in UppASD, the model ends in another collinear order, 5.4 meV per spin below this order. That gain is 45.6% of the cooled state's energy. In that state the Ru–Ru pairs at 5.51 Å that are opposed in this order have a mean cosine of 0.00, and the Ru–Ru pairs at 5.60 Å that are parallel in this order have a mean cosine of −1.00.", "In a classical Monte Carlo (UppASD) the cooled state orders at 46 K, against 92 K in mean field. Since that state isn't the collinear order that was calculated, neither of its temperatures is given as a value. Couplings from small turns may not hold so far from the calculated order, so they suggest only that turning some spins would lower it.", "In our tests this response put near neighbours' couplings up to about 4 meV too far in favour of the order that it started from. With couplings as weak as these, that can decide whether the order is stable, and raise its temperature and its magnons' energies and speeds.", "The remaining notes are on the crystal's structure and ground state.", "Without a U, the gap in r²SCAN of a compound with moments on an open d shell can be several times too narrow.", "The ground state leaves out spin–orbit coupling, which is strong on Ru, and can change or remove the moments, and with them the order and any gap."]}, "run_times": {"this_property": ["r²SCAN single point (20 atoms, 72 k-points, spin-polarised, light settings): 13 s on 16 vCPUs (AMD EPYC).", "r²SCAN single point with exchange couplings (20 atoms, 72 k-points, spin-polarised): 3.0 min on 16 vCPUs (AMD EPYC).", "UppASD, classical Heisenberg Monte Carlo temperature scan with the model's ground state (2 spins and 86 couplings per cell, supercells of some thousands of spins): 29 s on 16 vCPUs (AMD EPYC).", "Together these used 58 vCPU-minutes."]}}